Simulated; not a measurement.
{"material": "TaB₂ on AlGaN₂(0001)", "family": "contacts to nitride semiconductors", "design": {"semiconductor": "AlGaN2", "face": "(0001)", "contact": "TaB2"}, "name": "TaB₂ on AlGaN₂(0001)", "semiconductor": "AlGaN2", "semiconductor_face": "(0001)", "contact": "TaB2", "contact_structure": "AlB₂ type", "contact_space_group": "P6/mmm", "spin": "none, so any magnetic order is left out", "terminating_element": null, "segregated_element": null, "method": "Periodic cells of alternating semiconductor and contact, each with two interfaces and its own orientation of the contact, which takes the strain. The learned potential PET-MAD chose each cell's endings and arrangement. Our DFT code then relaxed all but the semiconductor's middle in r²SCAN (PAW, 480 eV). A barrier joins r²SCAN's Fermi level to the bulk's HSE06 band edges through the electrostatic potential in that middle, with spin–orbit coupling in the valence edge. It is the named face's, and the interface energy is the mean of that face's and the opposite one's. The interface energy is against the bulk semiconductor and the strained contact, whose strain energy is the learned potential's, at the chemical potentials given, which are in the middle of any range that is left free, and against the pure element for any added atoms. That with no reservoir has each cell at the potentials that favour it least, of those that the two crystals allow with the difference between the two mixed elements held as given. A relaxation has settled once its forces are under 0.12 eV/Å and the next step promises under 0.03 eV, or once they are under 0.35 eV/Å and two steps have gained under 0.03 eV.", "check_against_measurements": {"summary": "This method failed its comparison with measurements on such contacts. Against published electron barriers of 13 contacts on GaN and AlN, it was 1.16 eV off (root mean square), though studies of n-type and p-type layers differ by more than that among themselves. Within one study, the difference between two contacts was 1.00 eV off, which is worse than the 0.42 eV of predicting none. AlGaN₂, BN, most compounds and interface energies are unchecked. That comparison came before the search was made to favour stoichiometric faces, and a rerun of most of its cases was still worse than predicting none. The calculated gaps of GaN and AlN are 3.15 and 5.61 eV, against a measured 3.43 (Liu et al., MRS Proceedings) and 6.02 (Physical Review B 82, 075208, 2010). So these values are this method's, and aren't known to be a real contact's.", "properties": {}}, "notes": ["across this face the ordered alloy is a stack of pure planes, and each face is tried with only three of its four endings, so which parent compound's layer the contact meets, and a surplus of up to a plane, needn't be a preference", "on this polar face the barrier is rough, as the potential's slope in the semiconductor's middle is followed in a straight line to the face", "every interface is clean and at 0 K; the search lets the outer 3 to 4 Å of each crystal mix, which for a reactive metal can take up most or all of the contact, as that may be only 11 Å thick", "the search is short and can miss the lowest arrangement, and the barriers have no image lowering or band bending", "the k-mesh is shifted to leave out the zone's centre, so states at a band's very edge aren't sampled; a negative barrier means that the Fermi level lies in the band, and its size is rough", "VASP supplied the band edges' small steps from the k-mesh to the true extrema, and the spin–orbit shift", "the two mixed elements' chemical potentials differ as the energies of formation of AlN and GaN do, or as nearly as the contact allows", "in choosing the cells, any more or less N than a stoichiometric face has was priced at whichever end of the semiconductor's range of chemical potentials favours it least", "AlGaN₂ is an ordered crystal, which stands for the alloy with equal parts", "the search could add or remove outer atoms, so the element that meets the contact needn't be the one that usually ends this face"], "caution": "Some of these results are doubtful; see the notes after them.", "electron_barrier_eV": 2.49, "hole_barrier_eV": 1.69, "hse06_band_gap_eV": 4.18, "interface_energy_J_per_m2": -0.07, "interface_energy_with_no_reservoir_J_per_m2": 1.48, "values_are": "means over the cells", "cells_without_a_result": 0, "barrier_standard_error_eV": 0.27, "barrier_standard_error_is": "from the 0.27 eV by which such a contact's cells usually scatter", "chemical_potentials_against_the_elements_eV": {"Al": -2.6, "Ga": -0.65, "N": -0.65, "Ta": -1.02, "B": -0.51}, "cells": [{"contact_face": "(0001)", "contact_strains_percent": [1.8, 1.8], "area_angstrom2": 25.7, "formula": "Al12B24Ga12N27Ta15", "electron_barrier_eV": 2.49, "hole_barrier_eV": 1.69, "interface_energy_J_per_m2": -0.07, "rough_electron_barrier_at_the_opposite_face_eV": 1.53, "k_mesh": [6, 6, 1], "largest_force_eV_per_angstrom": 0.094, "relaxation_settled": true, "thickest_mixed_layer_angstrom": 0.0, "contact_atoms": 39, "contact_atoms_over_3.6_angstrom_from_the_semiconductors": 27, "structure_from_the_learned_potential": {"lattice_angstrom": [[0.0, 5.448, 0.0], [-4.718, -2.724, 0.0], [-0.008, 1.825, 36.675]], "species": ["Ta", "Ta", "Ta", "B", "B", "B", "B", "B", "B", "Ta", "Ta", "Ta", "N", "N", "N", "Ga", "Ga", "Ga", "N", "N", "N", "Al", "Al", "Al", "N", "N", "N", "Ga", "Ga", "Ga", "N", "N", "N", "Al", "Al", "Al", "N", "N", "N", "Ga", "Ga", "Ga", "N", "N", "N", "Al", "Al", "Al", "N", "N", "N", "Ga", "Ga", "Ga", "N", "N", "N", "Al", "Al", "Al", "N", "N", "N", "Ta", "Ta", "Ta", "B", "B", "B", "B", "B", "B", "Ta", "Ta", "Ta", "B", "B", "B", "B", "B", "B", "Ta", "Ta", "Ta", "B", "B", "B", "B", "B", "B"], "cartesian_positions_angstrom": [[-3.141, -0.007, -15.82], [-1.568, 2.717, -15.82], [0.005, -0.007, -15.82], [-3.14, 1.811, -14.164], [0.005, 1.811, -14.164], [-1.568, -0.913, -14.164], [0.005, 3.628, -14.16], [-3.141, -1.82, -14.16], [-1.568, 0.904, -14.16], [-1.567, 2.72, -12.59], [0.006, -0.004, -12.59], [-3.14, -0.004, -12.59], [-1.571, 2.721, -10.521], [-3.144, -0.003, -10.521], [0.001, 5.445, -10.521], [-1.571, 4.537, -9.846], [-3.144, 1.813, -9.846], [0.001, 1.813, -9.846], [-1.571, -0.909, -7.908], [-3.144, 1.813, -7.908], [-0.001, 1.815, -7.908], [-1.573, 2.723, -7.308], [-3.145, -0.002, -7.308], [0.001, -0.001, -7.308], [-3.147, 0.0, -5.435], [-0.002, 0.0, -5.434], [-1.574, 2.724, -5.435], [-4.719, -0.908, -4.75], [-1.574, 4.54, -4.75], [-3.146, 1.817, -4.75], [-4.718, -0.908, -2.798], [-1.573, 4.54, -2.798], [-3.145, 1.816, -2.798], [-3.145, 0.0, -2.226], [0.0, 0.0, -2.226], [-1.573, 2.724, -2.226], [-3.145, 0.0, -0.334], [0.0, 0.0, -0.334], [-1.573, 2.724, -0.334], [-4.718, -0.908, 0.334], [-1.573, 4.54, 0.334], [-3.145, 1.816, 0.334], [-4.718, -0.908, 2.3], [-1.573, 4.54, 2.3], [-3.145, 1.816, 2.3], [-3.145, 0.0, 2.872], [0.0, 0.0, 2.872], [-1.573, 2.724, 2.872], [-3.147, 0.001, 4.769], [-0.001, 0.001, 4.769], [-1.574, 2.726, 4.769], [-4.719, -0.906, 5.427], [-1.573, 4.542, 5.427], [-3.146, 1.817, 5.427], [-3.146, 1.817, 7.395], [-1.574, -0.908, 7.395], [0.0, 1.816, 7.395], [-0.001, 0.0, 7.956], [-3.146, 0.001, 7.956], [-1.573, 2.724, 7.956], [-0.002, -0.0, 9.841], [-3.148, -0.0, 9.841], [-1.575, 2.724, 9.841], [-0.002, 1.816, 11.0], [-1.575, 4.54, 11.0], [-3.148, 1.816, 11.0], [-1.575, 0.908, 12.626], [-0.003, 3.632, 12.626], [-3.148, -1.816, 12.626], [-1.576, 2.725, 12.658], [-0.003, 0.001, 12.658], [-3.148, 0.001, 12.658], [-0.003, 1.817, 14.284], [-3.148, 1.817, 14.284], [-1.576, -0.907, 14.284], [-1.576, 0.91, 15.931], [-3.148, -1.814, 15.931], [-0.003, 3.634, 15.931], [-3.149, 0.002, 15.925], [-0.004, 0.002, 15.925], [-1.576, 2.726, 15.925], [-3.148, 1.818, 17.562], [-0.003, 1.818, 17.562], [-1.576, -0.906, 17.562], [-1.576, 0.91, 19.214], [-3.148, -1.814, 19.214], [-0.003, 3.634, 19.214], [-3.149, 0.003, 19.214], [-0.004, 0.003, 19.214], [-1.576, 2.727, 19.214]]}, "structure_relaxed_in_r2scan": {"lattice_angstrom": [[0.0, 5.448, 0.0], [-4.718, -2.724, 0.0], [-0.001, 1.817, 36.596]], "species": ["Ta", "Ta", "Ta", "B", "B", "B", "B", "B", "B", "Ta", "Ta", "Ta", "N", "N", "N", "Ga", "Ga", "Ga", "N", "N", "N", "Al", "Al", "Al", "N", "N", "N", "Ga", "Ga", "Ga", "N", "N", "N", "Al", "Al", "Al", "N", "N", "N", "Ga", "Ga", "Ga", "N", "N", "N", "Al", "Al", "Al", "N", "N", "N", "Ga", "Ga", "Ga", "N", "N", "N", "Al", "Al", "Al", "N", "N", "N", "Ta", "Ta", "Ta", "B", "B", "B", "B", "B", "B", "Ta", "Ta", "Ta", "B", "B", "B", "B", "B", "B", "Ta", "Ta", "Ta", "B", "B", "B", "B", "B", "B"], "cartesian_positions_angstrom": [[-3.144, -0.001, -15.84], [-1.571, 2.723, -15.84], [0.002, -0.001, -15.84], [-3.144, 1.815, -14.162], [0.001, 1.815, -14.162], [-1.571, -0.909, -14.162], [0.001, 3.631, -14.159], [-3.144, -1.817, -14.159], [-1.572, 0.907, -14.159], [-1.573, 2.724, -12.606], [-0.001, 0.0, -12.606], [-3.146, 0.0, -12.606], [-1.572, 2.724, -10.502], [-3.145, -0.0, -10.502], [0.0, 5.448, -10.502], [-1.572, 4.54, -9.859], [-3.145, 1.816, -9.859], [0.001, 1.816, -9.859], [-1.572, -0.908, -7.89], [-3.145, 1.816, -7.89], [0.0, 1.816, -7.89], [-1.572, 2.724, -7.316], [-3.145, -0.0, -7.316], [0.0, -0.0, -7.316], [-3.145, -0.0, -5.423], [0.0, -0.0, -5.423], [-1.572, 2.724, -5.423], [-4.718, -0.908, -4.758], [-1.573, 4.54, -4.758], [-3.145, 1.816, -4.758], [-4.718, -0.908, -2.798], [-1.573, 4.54, -2.798], [-3.145, 1.816, -2.798], [-3.145, 0.0, -2.226], [0.0, 0.0, -2.226], [-1.573, 2.724, -2.226], [-3.145, 0.0, -0.334], [0.0, 0.0, -0.334], [-1.573, 2.724, -0.334], [-4.718, -0.908, 0.334], [-1.573, 4.54, 0.334], [-3.145, 1.816, 0.334], [-4.718, -0.908, 2.3], [-1.573, 4.54, 2.3], [-3.145, 1.816, 2.3], [-3.145, 0.0, 2.872], [0.0, 0.0, 2.872], [-1.573, 2.724, 2.872], [-3.146, 0.0, 4.761], [-0.0, 0.0, 4.761], [-1.574, 2.725, 4.761], [-4.719, -0.907, 5.434], [-1.573, 4.541, 5.434], [-3.146, 1.816, 5.434], [-3.147, 1.817, 7.389], [-1.574, -0.907, 7.389], [-0.002, 1.817, 7.389], [-0.002, 0.001, 7.972], [-3.147, 0.001, 7.973], [-1.575, 2.725, 7.972], [-0.003, 0.002, 9.853], [-3.148, 0.002, 9.853], [-1.575, 2.726, 9.853], [-0.006, 1.82, 11.017], [-1.579, 4.544, 11.017], [-3.152, 1.82, 11.017], [-1.576, 0.91, 12.607], [-0.003, 3.634, 12.607], [-3.148, -1.814, 12.607], [-1.574, 2.725, 12.644], [-0.002, 0.001, 12.644], [-3.147, 0.001, 12.644], [0.002, 1.815, 14.267], [-3.144, 1.815, 14.267], [-1.571, -0.909, 14.267], [-1.575, 0.909, 15.9], [-3.147, -1.815, 15.9], [-0.002, 3.633, 15.9], [-3.143, -0.001, 15.874], [0.002, -0.001, 15.874], [-1.57, 2.723, 15.874], [-3.142, 1.814, 17.514], [0.004, 1.814, 17.514], [-1.569, -0.91, 17.514], [-1.573, 0.908, 19.151], [-3.146, -1.816, 19.151], [-0.001, 3.632, 19.151], [-3.143, -0.002, 19.156], [0.003, -0.002, 19.156], [-1.57, 2.722, 19.156]]}}], "notes_on_the_results": {"notes": ["in cell 1 the two interfaces together hold much more N than the semiconductor's formula gives, as the search could add and remove atoms; a real contact with less N to draw on could have another barrier", "a negative interface energy may mean that the two crystals gain by reacting, or may come from where a free chemical potential was put in its range. The barrier is that of the arrangements found, and another search could give a different one", "the search could add or remove atoms at the chemical potentials given, as if from a reservoir, and the interface energy includes what that gained; had the two crystals been their only source, with pure elements left over or the alloy's proportions shifted, the same cells would give 1.48 J/m², or less if those elements reacted in turn"]}, "run_times": ["structure search with the learned potential PET-MAD, 3 runs (90 to 208 atoms): 312 to 1,351 s each on 16 vCPUs (AMD EPYC, Intel Xeon).", "r²SCAN relaxation in our DFT code (90 atoms): 132 s on 16 vCPUs (AMD EPYC).", "r²SCAN single point in our DFT code (90 atoms): 160 s on 16 vCPUs (AMD EPYC)."]}